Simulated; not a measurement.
{"formula": "SrGe(PO4)2", "space_group": "C2/c", "property": "electric field gradients and quadrupole couplings", "method": {"name": "r²SCAN", "program": "dft", "known_error": "In our tests on 74 crystals, 83 quadrupole couplings of various elements lay typically 10% from the measured ones, and within 25% four times in five, though small ones can be far off."}, "notes": ["The gradients are for atoms at rest. Vzz is the tensor's principal value of largest size. A coupling is the size of eQVzz/h, for the isotope's tabulated quadrupole moment Q (Stone, IAEA, INDC(NDS)-0833, 2021). A site's number counts its element's sites in the structure's order.", "The remaining notes are on the crystal's structure and ground state.", "The gap in r²SCAN is typically 20 to 30% too narrow, by our tests."], "structure": {"cell": {"a": 16.241, "b": 5.077, "c": 7.897, "beta": 115.29}, "sites": [["Sr", "4e", 0, 0.6978, 0.25], ["Ge", "4c", 0.25, 0.25, 0], ["P", "8f", 0.1473, 0.2411, 0.2631], ["O", "8f", 0.0524, 0.2733, 0.1098], ["O", "8f", 0.1505, 0.022, 0.8683], ["O", "8f", 0.1646, 0.4722, 0.4042], ["O", "8f", 0.2251, 0.2344, 0.2043]], "relaxed_in": "r²SCAN", "starting_structure": "a measured one from the Crystallography Open Database"}, "values": {"sites": {"Sr": {"Vzz_1e21_V_per_m2": -5.64, "asymmetry": 0.35, "isotope": "87Sr", "quadrupole_coupling_size_MHz": 41.6, "highest_NQR_line_MHz": 6.86}, "Ge": {"Vzz_1e21_V_per_m2": -3.89, "asymmetry": 0.45, "isotope": "73Ge", "quadrupole_coupling_size_MHz": 18.4, "highest_NQR_line_MHz": 3.02}, "P": {"Vzz_1e21_V_per_m2": -2.88, "asymmetry": 0.05}, "O1": {"Vzz_1e21_V_per_m2": 7.74, "asymmetry": 0.16, "Vzz_axis": "towards a neighbouring P", "isotope": "17O", "quadrupole_coupling_size_MHz": 4.79, "highest_NQR_line_MHz": 1.43}, "O2": {"Vzz_1e21_V_per_m2": 10.9, "asymmetry": 0.6, "Vzz_axis": "at 19° to its shortest bond (to P)", "isotope": "17O", "quadrupole_coupling_size_MHz": 6.73, "highest_NQR_line_MHz": 1.9}, "O3": {"Vzz_1e21_V_per_m2": 11.6, "asymmetry": 0.4, "Vzz_axis": "at 18° to its shortest bond (to P)", "isotope": "17O", "quadrupole_coupling_size_MHz": 7.17, "highest_NQR_line_MHz": 2.09}, "O4": {"Vzz_1e21_V_per_m2": 13.1, "asymmetry": 0.38, "Vzz_axis": "at 16° to its shortest bond (to P)", "isotope": "17O", "quadrupole_coupling_size_MHz": 8.13, "highest_NQR_line_MHz": 2.37}}}, "ground_state": {"method": "r²SCAN", "program": "dft", "energy_above_hull_meV_per_atom": 0, "magnetic_order": "none"}, "notes_on_the_results": {"notes": ["By Löwdin's projections, O2's p orbital along the axis of Vzz holds 1.51 electrons, and the two across it 1.79 each on average; O3's p orbital along the axis of Vzz holds 1.50 electrons, and the two across it 1.79 each on average; O4's p orbital along the axis of Vzz holds 1.50 electrons, and the two across it 1.81 each on average. These counts move charge from anions to cations, so they compare only between sites with like neighbours, and to about 0.03 electron. In our tests such counts followed large changes of a gradient, but not always those of about 10%."]}, "run_times": {"this_property": ["r²SCAN single point with electric field gradients (24 atoms, 135 k-points): 12 s on 16 vCPUs (Intel Xeon).", "r²SCAN single point (24 atoms, 135 k-points): 10 s on 16 vCPUs (AMD EPYC).", "Together these used 5.9 vCPU-minutes."]}}